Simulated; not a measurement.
{"formula": "Ba2ScTcO6", "space_group": "C2/m", "property": "altermagnetism and spin splitting", "method": {"name": "r²SCAN", "program": "dft", "known_error": "Its classing of a given order agreed with a second analysis for all 137 antiferromagnets in our tests, so it is as sure as the calculated order and structure."}, "notes": ["These values belong to the calculated collinear order, which may well not be the real one, and another order would have others.", "The remaining notes are on the crystal's structure and ground state.", "Without a U, r²SCAN can turn an insulating oxide or halide with moments into a metal.", "r²SCAN can give a metal moments that are too large, or that the real one lacks, and can choose the wrong order."], "caution": "The crystal's structure or ground state is in some doubt; see the notes after the results.", "values": {"is_altermagnet": false, "largest_spin_moment_within_a_sphere_μB": 1.36}, "structure": {"cell": {"a": 10.145, "b": 5.848, "c": 10.19, "beta": 108.88}, "sites": [["Ba", "4i", 0.1291, 0, 0.387], ["Ba", "4i", 0.2822, 0, 0.8527], ["Sc", "4i", 0.405, 0, 0.2158], ["Tc", "2a", 0, 0, 0], ["Tc", "2d", 0, 0.5, 0.5], ["O", "4i", 0.2038, 0, 0.1082], ["O", "4i", 0.3855, 0, 0.6168], ["O", "8j", 0.0318, 0.2389, 0.8774], ["O", "8j", 0.1176, 0.2708, 0.6228]], "relaxed_in": "r²SCAN", "starting_structure": "a calculated one from the Alexandria database"}, "ground_state": {"method": "r²SCAN", "program": "dft", "energy_above_hull_meV_per_atom": 20, "magnetic_order": "antiferromagnetic", "kind_of_order_is_decided_in_this_method": false}, "notes_on_the_results": {"notes": ["In the calculated order, spins are opposed in 2/3 of the Tc1–Tc1 pairs at 5.85 Å and in 2/3 of the Tc2–Tc2 pairs at 5.85 Å. An element's sites are numbered as they come in the structure. The real crystal's pattern can be another.", "It isn't an altermagnet, since a translation takes one spin's atoms to the other's, which makes the two spins' bands the same at every k-point. None of the orders that were searched is one.", "The remaining notes are on the crystal's structure and ground state.", "The crystal's relaxation began in space group R-3m with 20 atoms in the primitive cell, and didn't keep that symmetry.", "The magnetic order is undecided, since the lowest states are too close to rank with confidence.", "Against the structure on which the magnetic orders were first compared, the lowest one's relaxation shifts atoms by up to 0.12 Å."]}}